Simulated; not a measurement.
{"material": "amorphous C₆₁H₂₆Si₁₃ at 2.072 g/cm³", "family": "covalent amorphous films", "design": {"base": "C", "second": "H", "second_percent": 26, "third": "Si", "third_percent": 13, "fourth": null, "fourth_percent": 0, "packing": 79}, "nominal_atomic_percent": {"C": 61.0, "H": 26.0, "Si": 13.0}, "method": "One cell of this glass, which learned potentials quenched from the melt and DFT then relaxed. One cell's values scatter about the glass's. Springs hindered gas molecules from forming while it was hot, and where there is Si they also hinder any O from bonding to C or H. The density is an input. So fast a quench leaves far more dangling bonds than a real film has, and the composition may really crystallise or unmix. VASP then calculated the cells in r²SCAN+rVV10 at one k-point, without spin. A cell counts as relaxed if no force is over 0.15 eV/Å. A learned potential proposes how the ions follow a strain or a field, and directions in which it slides are pinned. That can leave one cell's modulus a fifth too high. The moduli are Voigt's averages, an upper bound. Neighbours are counted within 0.4 Å of the sum of their covalent radii but not across four-membered rings, and their means are over the atoms other than hydrogen. The mean bond length averages each kind of bond's median, and leaves out bonds to hydrogen. The formation energy is from the elements' crystals and molecules, whose runs had their own cutoff and k-meshes, with no correction. The electrons' responses are plain r²SCAN's. The spectrum is of independent electrons on a finer mesh, with the empty bands raised by HSE06's shift. The index is at 633 nm, from ε∞ in a finite field, with that spectrum's dispersion. A defect's absorption can pull a cell's index below √ε∞.", "check_against_measurements": {"summary": "Against measurements on deposited films, at their measured densities, this method's mean error, and its root-mean-square error in a change, were: Young's modulus 15% high and 31% (9 cases, and 4 with no value); index 31% high and 76% (10 cases, and 7 with no value); dielectric constant κ 4% low and 23% (13 cases, and 1 with no value). Over amorphous materials of all sorts, they were 1% high and 2% for 50 bond lengths, and 1% high and 13% for 53 coordination numbers. The index did no better than predicting no change. No formation energy or thermal conductivity was compared.", "properties": {"Young's modulus": {"bar": "missed, with an error in a change of 31%, against a bar of 22% and 143% for predicting no change", "least_change_taken_as_resolved": "37%"}, "dielectric constant κ": {"bar": "missed, with an error in a change of 23%, against a bar of 15% and 40% for predicting no change", "least_change_taken_as_resolved": "27%"}, "mean bond length": {"bar": "missed, with an error in a change of 2.7% among films, against a bar of 2% and 22% for predicting no change", "least_change_taken_as_resolved": "4%"}, "mean coordination number": {"bar": "missed, with an error in a change of 13% (15% among films), against a bar of 10% and 69% for predicting no change", "least_change_taken_as_resolved": "17%"}}, "failed": {"refractive index": "an error in a change of 76%, against a bar of 3.5% and 18% for predicting no change"}}, "atoms_in_the_cell": {"C": 75, "H": 32, "Si": 16}, "density_g_per_cm3": 2.072, "youngs_modulus_gpa": 138.152, "mean_coordination": 3.385, "mean_bond_length_angstrom": 1.651, "formation_energy_ev_per_atom": 0.325, "pressure_gpa": 3.08, "bulk_modulus_gpa": 100.249, "shear_modulus_gpa": 54.377, "failures": [], "structure_from_the_learned_potential": {"cubic_cell_side_angstrom": 10.347, "positions_angstrom": {"C": [[10.041, 7.467, 7.64], [8.811, 0.696, 3.365], [3.121, 5.59, 8.557], [7.882, 2.668, 9.98], [3.855, 1.488, 10.072], [9.724, 10.039, 1.306], [5.774, 9.635, 3.648], [7.675, 9.891, 5.196], [7.152, 6.889, 7.321], [1.63, 0.421, 0.516], [9.59, 9.145, 0.178], [9.038, 1.971, 9.203], [0.132, 3.788, 10.136], [4.842, 6.92, 1.455], [9.381, 6.27, 8.28], [2.631, 1.377, 0.598], [5.519, 7.115, 5.059], [8.625, 0.721, 8.513], [8.745, 10.117, 2.337], [6.218, 5.53, 9.808], [10.21, 2.696, 9.203], [5.729, 1.319, 1.623], [8.003, 9.463, 6.511], [1.235, 4.614, 9.921], [7.965, 0.831, 4.613], [5.146, 7.652, 2.566], [2.387, 9.853, 8.582], [5.651, 0.244, 0.752], [7.169, 3.005, 7.704], [2.281, 8.444, 6.455], [10.105, 2.379, 4.611], [3.276, 8.926, 5.592], [9.554, 4.072, 0.864], [8.341, 5.626, 2.325], [6.764, 9.103, 4.544], [4.88, 0.167, 4.395], [4.741, 0.285, 10.021], [7.931, 6.107, 8.158], [0.016, 6.126, 7.121], [0.747, 8.545, 3.918], [8.194, 3.237, 6.659], [7.316, 8.102, 6.586], [1.964, 1.997, 2.937], [9.648, 5.115, 1.781], [1.515, 9.88, 9.786], [4.277, 9.94, 5.726], [6.168, 2.036, 7.749], [4.541, 7.299, 3.923], [4.461, 7.722, 8.805], [8.359, 8.439, 10.234], [1.921, 3.505, 7.893], [7.445, 3.656, 8.938], [0.551, 0.476, 1.466], [1.962, 7.679, 3.841], [1.008, 2.378, 8.305], [4.802, 0.098, 6.923], [8.336, 3.206, 0.969], [9.969, 1.48, 3.456], [1.947, 6.402, 3.452], [0.387, 9.047, 9.612], [8.711, 0.266, 7.209], [5.718, 1.191, 6.747], [3.285, 8.3, 4.212], [2.681, 2.415, 1.665], [4.09, 5.667, 1.656], [3.279, 6.824, 9.093], [6.281, 9.344, 1.157], [7.247, 5.097, 9.012], [0.607, 8.363, 8.339], [0.672, 1.314, 2.574], [7.031, 8.479, 0.277], [2.105, 4.55, 8.793], [5.748, 8.92, 2.397], [1.755, 8.85, 7.707], [6.496, 8.02, 5.37]], "H": [[2.578, 7.182, 9.842], [4.119, 0.62, 3.762], [9.792, 5.95, 9.228], [3.391, 9.109, 3.482], [7.961, 0.151, 9.153], [4.946, 7.373, 7.893], [8.028, 6.566, 1.855], [9.39, 8.005, 6.973], [6.489, 1.301, 2.38], [9.959, 5.882, 6.151], [2.567, 1.247, 3.463], [2.381, 0.473, 8.069], [3.653, 1.955, 9.103], [1.618, 1.712, 8.913], [0.689, 1.763, 7.462], [0.147, 8.315, 4.802], [7.975, 9.374, 2.347], [8.525, 7.703, 9.47], [5.705, 1.93, 8.718], [0.106, 8.366, 3.06], [2.247, 3.351, 1.277], [0.966, 5.689, 7.356], [0.995, 9.602, 3.962], [3.155, 5.637, 1.091], [9.025, 3.78, 7.121], [2.805, 1.66, 6.173], [8.636, 2.322, 1.546], [1.354, 5.442, 0.264], [1.746, 7.595, 6.049], [7.106, 1.921, 10.142], [9.382, 3.208, 4.415], [3.866, 5.303, 7.821]], "Si": [[8.95, 1.681, 5.921], [7.553, 4.455, 5.361], [4.513, 2.53, 1.129], [3.635, 5.709, 3.512], [5.307, 4.583, 0.756], [7.126, 4.244, 2.03], [4.308, 4.358, 5.274], [2.646, 3.137, 6.215], [0.58, 5.249, 3.209], [1.353, 3.269, 4.25], [5.9, 5.804, 6.26], [6.181, 1.443, 4.932], [8.894, 5.815, 4.097], [5.7, 7.273, 10.17], [4.251, 9.597, 8.617], [6.026, 3.466, 3.967]]}}, "structure_relaxed_by_dft": {"cubic_cell_side_angstrom": 10.347, "positions_angstrom": {"C": [[10.029, 7.462, 7.593], [8.799, 0.68, 3.363], [3.083, 5.587, 8.545], [7.856, 2.636, 10.039], [3.862, 1.552, 10.033], [9.704, 10.043, 1.286], [5.713, 9.639, 3.636], [7.59, 9.919, 5.214], [7.146, 6.87, 7.334], [1.626, 0.395, 0.504], [9.547, 9.171, 0.128], [9.015, 1.957, 9.242], [0.132, 3.765, 10.191], [4.831, 6.902, 1.444], [9.391, 6.309, 8.319], [2.625, 1.38, 0.563], [5.545, 7.086, 5.076], [8.591, 0.72, 8.521], [8.734, 10.102, 2.327], [6.199, 5.487, 9.769], [10.19, 2.68, 9.236], [5.781, 1.328, 1.619], [7.977, 9.457, 6.522], [1.233, 4.587, 9.949], [7.96, 0.832, 4.613], [5.197, 7.581, 2.569], [2.358, 9.873, 8.565], [5.627, 0.238, 0.774], [7.192, 2.969, 7.729], [2.282, 8.468, 6.415], [10.091, 2.385, 4.598], [3.293, 8.925, 5.556], [9.552, 4.071, 0.91], [8.334, 5.667, 2.383], [6.718, 9.122, 4.53], [4.863, 0.229, 4.355], [4.707, 0.296, 10.033], [7.937, 6.102, 8.17], [0.033, 6.077, 7.183], [0.827, 8.601, 3.846], [8.19, 3.269, 6.663], [7.353, 8.094, 6.556], [1.965, 1.963, 2.955], [9.659, 5.075, 1.876], [1.483, 9.887, 9.757], [4.275, 9.962, 5.699], [6.238, 1.948, 7.776], [4.586, 7.24, 3.923], [4.408, 7.715, 8.769], [8.295, 8.494, 10.162], [1.901, 3.492, 7.896], [7.427, 3.611, 8.966], [0.541, 0.468, 1.452], [2.007, 7.688, 3.803], [1.004, 2.36, 8.364], [4.808, 0.093, 6.9], [8.315, 3.213, 1.008], [9.955, 1.471, 3.444], [1.957, 6.396, 3.44], [0.336, 9.071, 9.557], [8.721, 0.243, 7.221], [5.747, 1.173, 6.743], [3.334, 8.28, 4.184], [2.706, 2.352, 1.69], [4.077, 5.631, 1.636], [3.227, 6.825, 9.082], [6.249, 9.336, 1.17], [7.266, 5.071, 9.01], [0.566, 8.41, 8.268], [0.661, 1.307, 2.573], [6.966, 8.481, 0.216], [2.094, 4.53, 8.803], [5.726, 8.889, 2.376], [1.735, 8.893, 7.66], [6.549, 7.977, 5.313]], "H": [[2.542, 7.176, 9.855], [4.123, 0.734, 3.734], [9.799, 6.096, 9.303], [3.465, 9.092, 3.46], [7.882, 0.176, 9.145], [4.872, 7.362, 7.842], [8.066, 6.58, 1.836], [9.392, 7.927, 6.857], [6.611, 1.338, 2.308], [9.985, 5.742, 6.232], [2.531, 1.196, 3.506], [2.371, 0.517, 8.094], [3.707, 2.04, 9.063], [1.673, 1.801, 9.032], [0.725, 1.676, 7.558], [0.125, 8.313, 4.638], [7.966, 9.352, 2.333], [8.448, 7.807, 9.351], [5.805, 1.785, 8.758], [0.272, 8.527, 2.913], [2.364, 3.333, 1.321], [0.995, 5.682, 7.439], [1.117, 9.639, 4.016], [3.142, 5.589, 1.067], [9.039, 3.774, 7.149], [2.799, 1.634, 6.211], [8.63, 2.351, 1.613], [1.359, 5.423, 0.286], [1.734, 7.625, 6.002], [7.092, 1.879, 10.231], [9.361, 3.215, 4.428], [3.805, 5.314, 7.778]], "Si": [[8.957, 1.689, 5.935], [7.614, 4.494, 5.358], [4.549, 2.522, 1.136], [3.626, 5.672, 3.5], [5.334, 4.579, 0.779], [7.127, 4.282, 2.069], [4.315, 4.327, 5.291], [2.611, 3.114, 6.221], [0.532, 5.294, 3.311], [1.343, 3.265, 4.256], [5.902, 5.786, 6.292], [6.189, 1.459, 4.932], [8.869, 6.031, 4.2], [5.67, 7.236, 10.094], [4.233, 9.596, 8.604], [6.06, 3.485, 3.997]]}}, "run_times": ["melt and quenches on learned NEPs in LAMMPS, and an anneal on PET-MAD-S 1.6, 6 runs (123 atoms): 7,234 to 8,736 s each on 4 vCPUs (AMD EPYC).", "r²SCAN+rVV10 relaxation in VASP, 6 runs (123 atoms): 403 to 632 s each on 16 vCPUs (AMD EPYC, Intel Xeon).", "r²SCAN response to a field in VASP, 2 runs (123 atoms): 907 to 2,907 s each on 16 vCPUs (AMD EPYC, Intel Xeon).", "r²SCAN+rVV10 force constants in VASP, 2 runs (123 atoms): 552 to 614 s each on 16 vCPUs (AMD EPYC).", "r²SCAN+rVV10 elastic constants in VASP, 6 runs (123 atoms): 518 to 1,216 s each on 16 vCPUs (AMD EPYC, Intel Xeon).", "HSE06 levels in VASP, 4 runs (123 atoms): 101 to 362 s each on 16 vCPUs (AMD EPYC, Intel Xeon).", "r²SCAN optical spectrum in VASP, 4 runs (123 atoms): 369 to 583 s each on 16 vCPUs (AMD EPYC, Intel Xeon).", "r²SCAN response to a field in VASP, with no result, 2 runs: 55 s each on 16 vCPUs (Intel Xeon)."]}